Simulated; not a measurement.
{"formula": "SrRuO4", "space_group": "I4_1/amd", "property": "magnetocrystalline anisotropy and orbital moments", "method": {"name": "r²SCAN with spin–orbit coupling, in the projected form, by second variation, and then self-consistently", "program": "dft", "known_error": "Our tests hardly cover such a crystal, and so don't give its error. r²SCAN has no unique form for spins that can tilt. On 60 random magnets with small cells, in the DFT code but with older PAW data and coarser k-meshes, the spin–orbit part in its multicollinear form, which we trust less, differed from the projected form's by a median of 21%, and had the other sign for 6."}, "notes": ["These values belong to the calculated collinear order, which may well not be the real one, and another order would have others.", "With 4d and 5d ions we have set three insulators against measurements, whose sizes are uncertain by a factor of two or three. For SrRu₂O₆ and NaOsO₃ r²SCAN gave the measured easy axis, but a smaller size, by up to about five times, or fifteen with canting left out. For (NH₄)₂ReF₆, with rubidium standing in for its ammonium, it gave about twice the size that a powder's susceptibility suggests, and the other sign.", "The anisotropy is for 0 K, and includes the dipolar energy. We haven't tested the orbital moments against measurements.", "The remaining notes are on the crystal's structure and ground state.", "r²SCAN can choose the wrong magnetic order, or give one to a crystal that really has none."], "caution": "Some of these results are doubtful; see the notes after them.", "structure": {"origin_choice": 2, "cell": {"a": 7.677, "c": 6.76}, "sites": [["Sr", "4a", 0, 0.75, 0.125], ["Ru", "4b", 0, 0.25, 0.375], ["O", "16h", 0, 0.0707, 0.2106]], "relaxed_in": "r²SCAN", "starting_structure": "a calculated one from the Alexandria database"}, "values": {"anisotropy_constant_MJ_per_m3": 0.32, "anisotropy_energy_meV_per_magnetic_atom": 0.2, "easy_axis": "c", "direction_is_clear_of_the_known_error": null, "orbital_moments_μB": {"spins along c": {"Ru": -0.058, "O": 0.005}, "spins along a": {"Ru": -0.044, "O": 0.005}}}, "ground_state": {"method": "r²SCAN", "program": "dft", "energy_above_hull_meV_per_atom": 28, "magnetic_order": "antiferromagnetic"}, "notes_on_the_results": {"notes": ["In the calculated order, spins are opposed in all of the Ru–Ru pairs at 4.19 Å. The real crystal's pattern can be another.", "These values may be far off, even in sign, since it is an insulator whose Ru has 2 of one spin's d orbitals, and none of the other's, over 80% full.", "Spin–orbit coupling is added to the collinear state by second variation, and then self-consistently. In r²SCAN the spin moments within atomic spheres are Ru ±0.78, O ±0.17 μB. Without spin–orbit coupling, and on a rough k-mesh, the gap is about 1.3 eV. With the coupling, the narrowest in the self-consistent runs is 1.22 eV.", "The easy axis comes out as c. Spins at right angles to it, along a, cost 0.202 meV per magnetic atom more, so K = 0.324 MJ/m³, to within about 0.014 from the k-points and their smearing. In our tests on insulators semilocal functionals have missed by as much as this K, so which direction is easiest is in some doubt.", "In meV per magnetic atom, the energy along a less that along c is made of +0.201 from spin–orbit coupling in second variation, −0.002 from making it self-consistent and +0.003 from the dipolar fields between the atoms (without a sample's shape). Half the change in each element's spin–orbit energy is Sr +0.002, Ru +0.198, O −0.001. That splits what two elements cause together equally between them, and would add up to the first part if second order were exact.", "Orbital moments are means over a site's atoms, projected on orthogonalised (Löwdin) atomic orbitals, in second variation, and positive where parallel to the atom's spin.", "The dipolar part is summed over the spin density of the run without spin–orbit coupling. It leaves out each atom's field on itself, taking an atom to be all the points that lie nearest to it. With touching spheres as the atoms, it would be +0.000 meV per magnetic atom, in place of +0.003.", "In its projected form, r²SCAN sees the spin density only along the direction that is being tested, so a tilt of the spins away from that direction has no exchange field.", "The finest k-mesh has 360 points, with a smearing of 0.05 eV. The directions are compared by their free energies at that smearing. The PAW data and the cutoff, of 594 eV, are the defaults of the DFT code.", "The remaining notes are on the crystal's structure and ground state.", "The crystal lies 28 meV per atom above another structure of this formula, one from our own calculations in space group I4_1/a.", "Without a U, the gap in r²SCAN of a compound with moments on an open d shell can be several times too narrow.", "The ground state leaves out spin–orbit coupling, which is strong on Ru, and can change or remove the moments, and with them the order and any gap."]}, "run_times": {"this_property": ["r²SCAN single point (12 atoms, 45 k-points, spin-polarised): 17 s on 8 vCPUs (Intel Xeon).", "NumPy and SciPy, dipolar sum over the spin density: 9 s on 8 vCPUs (Intel Xeon).", "r²SCAN single point with force-theorem magnetic anisotropy, continued from the converged state (12 atoms, 45 k-points, 360-point k-mesh for the non-self-consistent bands, spin-polarised): 60 s on 8 vCPUs (Intel Xeon).", "r²SCAN+SOC single point, 2 runs (12 atoms, 360 k-points, non-collinear): 92 s to 3.1 min each on 8 vCPUs (Intel Xeon).", "Together these used 49 vCPU-minutes."]}}